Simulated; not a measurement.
{"formula": "Ba2CeAg2Se5", "space_group": "C2/m", "property": "relaxed structure and formation energy", "method": {"name": "r²SCAN+rVV10", "program": "dft", "known_error": "On compounds with a large volume per atom in our tests, it missed measured formation enthalpies by 0.06 eV per atom and volumes by 1.7% on average. Its competing phases and elements may have used any of our builds. Put on one zero, their energies agreed within 0.13 meV per atom in nine of ten, but about one magnetic run in fifty ended in another state."}, "notes": ["A learned potential took the relaxation's first steps, and DFT finished it. No distortion of lower symmetry was looked for, except any that an order of spins or orbitals brings, so the crystal may be unstable against one.", "The hull is built from a list of measured and predicted phases of these elements, in the same method. Most of those were relaxed by a learned potential and then loosely by DFT, which in a few left the potential's cell as it was.", "In our tests the cohesive energies of 22 transition metals missed by 0.4 eV per atom on average, and a compound carries its elements' errors in proportion.", "A label such as Se1 counts that element's sites, in the structure's order.", "The formation energy is relative to fcc Ag, bcc Ba, fcc Ce and trigonal Se.", "Our list of phases has no other structure of this formula, so none was compared.", "r²SCAN leaves the 4f electron of trivalent Ce at the Fermi level, which can make an insulator a metal. A partly filled 4f shell has several states in r²SCAN, and a calculation can end in one that is up to 0.1 eV per atom above the lowest.", "r²SCAN+rVV10 puts Cu's and Ag's filled d levels too high, so such a compound's gap is typically 0.6 to 1.1 eV too narrow, and can close."], "caution": "Some of these results are doubtful; see the notes after them.", "values": {"formation_energy_eV_per_atom": -1.601, "energy_above_hull_meV_per_atom": 0, "cohesive_energy_eV_per_atom": 4.47, "band_gap_eV": 0.36, "gap_is_direct": false, "least_direct_gap_eV": 0.46, "density_g_per_cm3": 6.06, "volume_Å3_per_atom": 28.08, "magnetic_order": "none", "dimensions_of_bonding": 3, "is_polar": false, "nearest_neighbours_Å": {"Ag–Se": 2.61, "Ce–Se": 2.84, "Ba–Se": 3.22}, "neighbours": {"Ag": "4 Se (2 at 2.61, 1 at 2.62 and 1 at 2.68 Å) and 2 Ce at 3.54 Å [AgSe₄ tetrahedron, angles 99 to 115°]", "Ba": "7 Se at 3.22 to 3.52 Å", "Ce": "6 Se (2 at 2.84 and 4 at 2.94 Å) and 4 Ag at 3.54 Å [CeSe₆ octahedron, angles 84 to 96°]", "Se1": "2 Ag at 2.62 Å (180° apart) and 4 Ba at 3.22 Å", "Se2": "2 Ag at 2.61 Å, 1 Ce at 2.84 Å and 2 Ba at 3.27 Å", "Se3": "1 Ag at 2.68 Å, 2 Ce at 2.94 Å and 3 Ba (1 at 3.40 and 2 at 3.52 Å)"}, "shortest_distances_of_other_pairs_Å": {"Ag–Ba": 3.86}, "lowest_mixture_of_other_formulas": [{"formula": "BaCeAgSe3", "space_group": "Cmcm", "share_of_atoms": 0.6, "formation_energy_eV_per_atom": -1.82, "structure_is_by_analogy": true}, {"formula": "BaAg2Se2", "space_group": "Pnma", "share_of_atoms": 0.25, "formation_energy_eV_per_atom": -1.047, "structure_is_by_analogy": true}, {"formula": "BaSe3", "space_group": "P-42_1m", "share_of_atoms": 0.1, "formation_energy_eV_per_atom": -1.266, "structure_is_from": "the Materials Project"}, {"formula": "BaSe", "space_group": "Fm-3m", "share_of_atoms": 0.05, "formation_energy_eV_per_atom": -2.395, "structure_is_from": "the Materials Project"}], "energy_above_that_mixture_meV_per_atom": -1}, "structure": {"cell": {"a": 14.311, "b": 4.369, "c": 10.175, "beta": 118.02}, "sites": [["Ag", "4i", 0.429, 0, 0.6945], ["Ba", "4i", 0.167, 0, 0.716], ["Ce", "2a", 0, 0, 0], ["Se", "2d", 0, 0.5, 0.5], ["Se", "4i", 0.1677, 0, 0.2972], ["Se", "4i", 0.3854, 0, 0.0551]], "relaxed_in": "r²SCAN+rVV10", "before_relaxation": {"source": "a guess, made by putting other elements into another crystal's structure, and relaxing or resizing it with learned potentials", "space_group": "C2/m", "cell": {"a": 14.462, "b": 4.374, "c": 10.267, "beta": 117.94}, "sites": [["Ag", "4i", 0.4299, 0, 0.695], ["Ba", "4i", 0.1677, 0, 0.7181], ["Ce", "2a", 0, 0, 0], ["Se", "2d", 0, 0.5, 0.5], ["Se", "4i", 0.167, 0, 0.2956], ["Se", "4i", 0.3861, 0, 0.0561]]}}, "notes_on_the_results": {"notes": ["With a gap as narrow as this crystal's, r²SCAN+rVV10 can put the wrong valley lowest, as it does in Ge.", "Through its 4 Se, Ag shares edges with 3 Ba and 2 Ce, and corners with 3 Ag (Ag–Se–Ag 114 to 180°) and 5 Ba. Through its 7 Se, Ba shares faces with 2 Ba, edges with 3 Ag, 3 Ba and 3 Ce, and corners with 5 Ag, 2 Ba and 2 Ce. Through its 6 Se, Ce shares edges with 4 Ag, 6 Ba and 2 Ce, and corners with 4 Ba.", "The relaxed crystal is itself among the listed phases, one built by analogy with a form of Ba₂Cu₂USe₅.", "No lower state came from starting with parallel or opposed spins.", "The band gap is indirect, from Γ to a point near k = (0, 0.47, 0). The least direct gap lies at Γ. Here k is in the reciprocal axes of the conventional cell.", "Its Ce comes out tetravalent, with no moment, which is doubtful in a compound without N, O, F or Cl: in our tests Ce was trivalent in all 30 such compounds that had a gap and a measured structure, though most of their formulas ask for that. So the real crystal, if it exists, may have moments on Ce, and then a narrower gap or none, whatever the method's usual error."]}, "run_times": {"relaxation_and_ground_state": ["The learned potential PET-MAD, first guess at the structure, which DFT may not use (10 atoms): 11 s on 4 vCPUs (Intel Xeon).", "r²SCAN+rVV10 single point, 5 runs (10 atoms): from 7 s (48 k-points, light settings) to 20 s (36 k-points, spin-polarised) on 4 vCPUs (AMD EPYC), summing to 66 s.", "r²SCAN+rVV10 single point, 5 runs: from 8 s (10 atoms, 160 k-points) to 18 s (20 atoms, 24 k-points, spin-polarised, light settings) on 16 vCPUs (AMD EPYC), summing to 59 s.", "r²SCAN+rVV10 relaxation (10 atoms, 81 k-points, 6 steps): 12 s on 16 vCPUs (AMD EPYC).", "r²SCAN+rVV10 single point with band energies, 2 runs (10 atoms, 108 k-points): 10 s (bands at 14 k-points) and 18 s (bands at 126 k-points) on 16 vCPUs (AMD EPYC).", "Together these used 32 vCPU-minutes."]}}